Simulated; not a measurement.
{"formula": "La6Ni6P17", "space_group": "I-43m", "property": "relaxed structure and formation energy", "method": {"name": "r²SCAN", "program": "dft", "known_error": "On compounds other than oxides and halides in our tests, it missed measured formation enthalpies by 0.06 eV per atom and volumes by 1.6% on average. Its competing phases and elements may have used any of our builds. Put on one zero, their energies agreed within 0.13 meV per atom in nine of ten, but about one magnetic run in fifty ended in another state."}, "notes": ["A learned potential took the relaxation's first steps, and DFT finished it. No distortion of lower symmetry was looked for, except any that an order of spins or orbitals brings, so the crystal may be unstable against one.", "The hull is built from a list of measured and predicted phases of these elements, in the same method. Most of those were relaxed by a learned potential and then loosely by DFT, which in a few left the potential's cell as it was.", "In our tests the cohesive energies of 22 transition metals missed by 0.4 eV per atom on average, and a compound carries its elements' errors in proportion.", "The states at the Fermi level are averaged over about 0.1 eV.", "A label such as P1 counts that element's sites, in the structure's order.", "The formation energy is relative to double hcp La, ferromagnetic fcc Ni and black P (measured enthalpies usually start from red P or else from white P, which lies higher).", "Our list of phases has no other structure of this formula, so none was compared."], "values": {"formation_energy_eV_per_atom": -1.038, "energy_above_hull_meV_per_atom": 0, "cohesive_energy_eV_per_atom": 4.8, "band_gap_eV": 0.0, "states_at_fermi_level_per_eV_per_atom": 0.21, "unenhanced_sommerfeld_coefficient_mJ_per_K2_per_mol_of_atoms": 0.51, "density_g_per_cm3": 5.37, "volume_Å3_per_atom": 18.27, "magnetic_order": "none", "dimensions_of_bonding": 3, "is_polar": false, "nearest_neighbours_Å": {"Ni–P": 2.21, "P–P": 2.23, "La–P": 2.95}, "neighbours": {"La": "9 P at 2.95 to 3.22 Å and 4 Ni at 3.33 Å [4 more P at 4.03 to 4.11 Å]", "Ni": "4 P at 2.21 Å and 4 La at 3.33 Å", "P1": "6 La at 2.95 Å", "P2": "3 P at 2.23 Å and 3 La at 3.19 Å", "P3": "2 Ni at 2.21 Å, 1 P at 2.23 Å and 3 La (2 at 3.14 and 1 at 3.22 Å)"}, "shortest_distances_of_other_pairs_Å": {"Ni–Ni": 3.6}, "lowest_mixture_of_other_formulas": [{"formula": "NiP2", "space_group": "Pnnm", "share_of_atoms": 0.556, "formation_energy_eV_per_atom": -0.436, "structure_is_by_analogy": true}, {"formula": "LaP", "space_group": "Fm-3m", "share_of_atoms": 0.405, "formation_energy_eV_per_atom": -1.823, "structure_is_from": "the Materials Project"}, {"formula": "LaNi5P3", "space_group": "Cmcm", "share_of_atoms": 0.039, "formation_energy_eV_per_atom": -0.864, "structure_is_from": "the Materials Project"}], "energy_above_that_mixture_meV_per_atom": -23}, "measured": ["Measured: Sommerfeld coefficient 1.55 mJ/(K²·mol of atoms) (polycrystal, adiabatic calorimetry).", "Measured: band gap 0 eV (a metal, no gap)."], "structure": {"cell": {"a": 10.195}, "sites": [["La", "12e", 0.2896, 0, 0], ["Ni", "12d", 0.25, 0.5, 0], ["P", "2a", 0, 0, 0], ["P", "8c", 0.2151, 0.2151, 0.2151], ["P", "24g", 0.1992, 0.1992, 0.4327]], "relaxed_in": "r²SCAN", "before_relaxation": {"source": "a calculated one from the Materials Project", "space_group": "I-43m", "cell": {"a": 10.185}, "sites": [["La", "12e", 0.2897, 0, 0], ["Ni", "12d", 0.25, 0.5, 0], ["P", "2a", 0, 0, 0], ["P", "8c", 0.2153, 0.2153, 0.2153], ["P", "24g", 0.1994, 0.1994, 0.4324]]}}, "notes_on_the_results": {"notes": ["Through its 9 P, La shares faces with 4 La, edges with 4 Ni, and corners with 9 La and 4 Ni. Through its 4 P, Ni shares edges with 4 La, and corners with 4 La and 4 Ni (Ni–P–Ni 110°).", "The NiP₂ in the mixture lies 20 meV per atom below a measured form, which is in space group C2/c (COD 1526196).", "The relaxed crystal is itself among the listed phases, one from the Materials Project, and the Materials Project or the COD lists a sample in its space group.", "No lower state came from starting with parallel spins."]}, "run_times": {"relaxation_and_ground_state": ["r²SCAN single point, 2 runs (29 atoms): 23 s (4×4×4 k-mesh, light settings) and 30 s (3×3×3 k-mesh, spin-polarised) on 4 vCPUs (AMD EPYC).", "r²SCAN single point, 3 runs (29 atoms): from 14 s (4×4×4 k-mesh, spin-polarised, light settings) to 18 s (6×6×6 k-mesh) on 16 vCPUs (AMD EPYC), summing to 47 s.", "r²SCAN relaxation (29 atoms, 5×5×5 k-mesh, 5 steps): 25 s on 16 vCPUs (AMD EPYC).", "r²SCAN single point with band energies (29 atoms, 5×5×5 k-mesh, bands at 29 k-points): 27 s on 16 vCPUs (AMD EPYC).", "Together these used 30 vCPU-minutes."]}}